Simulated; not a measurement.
{"formula": "Zr5Fe4Rh", "space_group": "P4/mmm", "property": "optical response and colour of a metal", "method": {"name": "r²SCAN", "program": "dft", "known_error": "In our tests on 21 metals, its reflectance near 633 nm missed the measured one by 4 percentage points in the median, but by 19 to 28 in copper, TiN and AuAl₂, and in an earlier test by 38 in VN."}, "notes": ["The spectrum is that of independent particles, without local fields or spin–orbit coupling. The free electrons' damping isn't calculated, but taken as 0.1 eV. The transitions between bands are smeared by 0.1 eV, and their lifetimes, which would smooth peaks and dips, are left out.", "A reflectance is a flat surface's at normal incidence, and the colour is that of its mirror reflection in daylight. They and ε are means over polarisations. The film is free-standing and has that mean ε, and the sunlight is AM1.5G. The sphere is far smaller than the wavelength, and a value for a range is a mean over photon energy.", "These are the figures of the magnetic order that is given, and can change much with that order. The plasma energy and colour can be far off if the moments are false.", "The lowest plasmon is taken as the first energy at which ε₁ rises through zero with an ε₂ under 2, or under 5 if that zero is sharp. The strongest peak of energy loss can lie far higher. Over 8 eV ε₁ often grazes zero, so the plasmon can be many eV wide, and another zero could have counted. Its energy hasn't been tested against measurement.", "The remaining notes are on the crystal's structure and ground state.", "r²SCAN puts the magnetic metals Cr, Fe and Co too low in energy beside many of their compounds, so one that has been made can seem unstable, most of all where that element is among its competing phases.", "r²SCAN can give a metal moments that are too large, or that the real one lacks, and can choose the wrong order."], "caution": "The crystal's structure or ground state is in some doubt; see the notes after the results.", "structure": {"cell": {"a": 3.225, "c": 16.204}, "sites": [["Zr", "1a", 0, 0, 0], ["Zr", "2g", 0, 0, 0.2002], ["Zr", "2g", 0, 0, 0.3953], ["Fe", "2h", 0.5, 0.5, 0.0999], ["Fe", "2h", 0.5, 0.5, 0.3018], ["Rh", "1d", 0.5, 0.5, 0.5]], "relaxed_in": "r²SCAN", "starting_structure": "a calculated one from the Alexandria database"}, "values": {"unscreened_plasma_energy_of_free_electrons_eV": 4.25, "least_unscreened_plasma_energy_over_polarisations_eV": 2.64, "polarisation_of_plasmon_and_onset": "across c", "lowest_plasmon_eV": 15.72, "interband_onset_eV": null, "reflectance_percent": {"450 nm": 49, "550 nm": 50, "633 nm": 51, "650 nm": 52}, "permittivity_at_633_nm": {"ε1": 1.7, "ε2": 19}, "interband_ε2": {"0.5 eV": 78, "0.75 eV": 30, "1 eV": 27, "1.25 eV": 26, "1.5 eV": 24, "2 eV": 19, "3 eV": 17, "5 eV": 12}, "colour_CIELAB": {"L*": 76, "a*": 1, "b*": 1, "C*": 2}, "sunlight_absorbed_by_an_opaque_piece_percent": 43, "daylight_through_a_10_nm_film_percent": 25, "width_of_hyperbolic_range_eV": 0.0, "absorption_of_a_small_sphere_in_water_um2_per_um3": {"400 to 700 nm": 13, "700 to 1350 nm": 5.8}, "mean_interband_ε2_from_800_to_2500_nm": 32}, "ground_state": {"method": "r²SCAN", "program": "dft", "energy_above_hull_meV_per_atom": 92, "magnetic_order": "ferrimagnetic", "kind_of_order_is_decided_in_this_method": false}, "notes_on_the_results": {"notes": ["The free electrons' plasma energy is 4.25 eV (4.9 across c and 2.6 along c). The plasmon is given for light polarised across c, where the crystal conducts best. That polarisation's ε₁ first rises through zero at 1.75 eV, but with an ε₂ of 20 that is too damped to count as a plasmon. The lowest zero that is sharp, or has little loss, is the plasmon at 15.72 eV.", "For light polarised across c, the ε₂ of the transitions between bands is already over 1 at 0.3 eV, the lowest energy that is looked at, so no onset is given. A clear window, in which it stays under 1 just above the plasmon, is looked for only where the plasmon lies under 5 eV.", "The absorption of a small sphere of it in water has no strong, clear peak between 0.5 and 5 eV, but rises to 44 μm² per μm³ by 5 eV. The sphere's plasmon needs ε₁ near −3.5 and a small ε₂.", "From 3.89 eV to 4.38 eV, ε₁ is negative for one polarisation and positive for another, and that is the widest of several such stretches. But to count as hyperbolic it has to be larger in size than ε₂ in both, and no such range is 0.05 eV wide. Within that stretch it comes nearest at 4.04 eV, where ε is −0.47 + 14i across c and 0.63 + 14i along c.", "The remaining notes are on the crystal's structure and ground state.", "The magnetic order is undecided, since the lowest states are too close to rank with confidence."]}, "run_times": {"this_property": ["r²SCAN single point with independent-particle optics (10 atoms, 484 k-points, 242-point k-mesh for the optics, 178 bands, k·p interpolation between the k-points, spin-polarised): 3.5 min on 4 vCPUs (AMD EPYC)."]}}